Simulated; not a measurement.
{"molecule": "Ru(CO)2(CNMe)", "what": "The cross section and rate for the ionisation of dicarbonyl(methyl isocyanide)ruthenium by electrons, with its polarisability, in the gas", "formula": "C4H3NO2Ru", "ligands": {"CO": "carbonyl", "CNMe": "methyl isocyanide"}, "about": "Each species is calculated as one molecule in vacuum, in its lowest form found. Molecules are chosen to fill series, and some have never been made.", "series": ["The ions of M(CO)2(CNMe), in the gas", "The ions of Ru(CO)2L (L neutral), in the gas", "The ions of Ru(CO)ₙ(CNMe), in the gas"], "method": {"structure": "The lowest form found of the neutral, a singlet, from starts that the learned potential OrbMol-v2 proposed. It was relaxed in ωB97X-D3(BJ), in PySCF.", "cross_section": "The binary-encounter-Bethe (BEB) model of Kim and Rudd (Phys. Rev. A 50, 3954), a formula with no fitted constant, on the binding and kinetic energies of Hartree–Fock orbitals from PySCF 2.15.1. Those are in def2-TZVP. The level with the largest share (98%) of the orbital that ωB97X-D3(BJ)'s ion lacks is moved to ωB97M-V's vertical ionisation energy, as is any that lies above that, and the others keep Hartree–Fock's energies, which are often too deep. The rates depend strongly on those levels, so they're rougher than the peak. It's the total over all the ions that a collision gives, but leaves out excitation followed by autoionisation. Orbitals of like energies are listed together. Atoms beyond Ne have that basis uncontracted, and SBKJC core potentials, after Huo and Kim (Chem. Phys. Lett. 319, 576). Ionisation from those cores is left out.", "on_G₀W₀'s_levels": "The same sum, on ωB97X-D3(BJ)'s orbitals in that basis, with their binding energies from PySCF's G₀W₀ (density-fitted, by analytic continuation), and with no level moved. Each estimates a band of the photoelectron spectrum, without spin–orbit coupling, though beyond about 20 eV a real band often breaks up into satellites. Levels that DFT puts deeper than 40 eV only keep DFT's energies, and are marked so. A level's make-up is Löwdin's, in the free atoms' orbitals.", "dipole_and_polarisability": "ωB97M-V without its VV10 term, in PySCF, with all electrons in x2c-TZVPPall and diffuse functions. The polarisability is the electronic part alone, from the dipole in small static fields."}, "checks_against_measurements": ["On 1 measured peak cross section of a transition metal's compound, BEB on Hartree–Fock's levels is off by 0.30 Å² (2.0%), but that is too few to judge. BEB on G₀W₀'s levels is off by 9.7%.", "The rates, and the cross sections away from the peak, aren't checked.", "On 23 measured first photoelectron bands of transition metals' compounds (mostly closed shells), G₀W₀ is off by a mean of 0.25 eV (2.6%) and at most 0.7 eV, which passes the limit of 5% that was set beforehand. Their deeper levels aren't checked.", "On 16 measured polarisabilities (of hydrides, halides, three metallocenes and OsO4), ωB97M-V is off by a mean of 0.31 Å³ (3.6%), which passes the limit of 6% that was set beforehand, as do its trends. It had no case like this one, so this counts as unchecked."], "vertical_ionisation_energy_eV": {"ωB97M-V": 6.44, "PBE0-D3(BJ)": 6.56, "r²SCAN-D4": 6.66, "B2GP-PLYP-D3(BJ)": 6.9, "CCSD(T)": 6.72}, "Hartree–Fock_orbitals_[binding_eV,kinetic_eV,electrons]": [[7.5, 55.1, 2, "moved to the ionisation energy"], [8.7, 59.7, 4], [9.9, 59.5, 2], [14.0, 38.7, 4], [14.8, 50.0, 2], [16.0, 52.6, 4], [16.5, 52.4, 4], [16.9, 50.1, 2], [17.6, 48.2, 2], [18.1, 29.1, 4], [20.5, 67.6, 2], [20.8, 46.4, 2], [21.3, 65.0, 2], [28.7, 43.8, 2], [35.6, 58.6, 2], [39.3, 76.8, 2], [40.2, 77.5, 2], [58.3, 59.2, 6], [85.5, 37.0, 2], [308.3, 436.1, 8], [425.3, 601.7, 2], [560.7, 794.4, 4]], "BEB_cross_section_Å²": {"8 eV": 0.397, "10 eV": 1.2, "12 eV": 2.27, "15 eV": 3.74, "20 eV": 6.81, "30 eV": 12.0, "50 eV": 16.6, "70 eV": 17.9, "100 eV": 17.8, "200 eV": 14.7, "500 eV": 8.93, "1000 eV": 5.49}, "its_peak": {"eV": 82, "Å²": 18.0}, "BEB_rate_coefficient_for_Maxwellian_electrons_m³_per_s": {"kT = 2 eV": {"value": 1.4e-15, "with_the_methods'_highest_and_lowest_ionisation_energies": [1.1e-15, 1.4e-15]}, "kT = 3 eV": {"value": 6.7e-15, "with_the_methods'_highest_and_lowest_ionisation_energies": [5.9e-15, 6.7e-15]}, "kT = 5 eV": {"value": 3.1e-14, "with_the_methods'_highest_and_lowest_ionisation_energies": [2.8e-14, 3.1e-14]}, "kT = 10 eV": {"value": 1.3e-13, "with_the_methods'_highest_and_lowest_ionisation_energies": [1.3e-13, 1.3e-13]}}, "on_G₀W₀'s_levels": {"G₀W₀_levels_[binding_eV,kinetic_eV,electrons,make-up]": [[6.3, 54.5, 2, "78% Ru 4d"], [7.5, 59.6, 2, "79% Ru 4d"], [7.7, 61.5, 2, "78% Ru 4d"], [8.8, 60.5, 2, "70% Ru 4d"], [13.1, 46.0, 4, "38% C 2p, 20% C 2s"], [13.3, 39.0, 2, "42% C 2p, 39% N 2p"], [14.3, 54.3, 4, "55% O 2p, 28% C 2p"], [14.6, 53.2, 2, "43% O 2p, 31% C 2p"], [15.1, 51.4, 4, "60% O 2p, 32% C 2p"], [15.3, 51.0, 2, "28% C 2p, 21% Ru 4d"], [17.0, 30.1, 4, "50% C 2p, 22% N 2p"], [17.6, 67.6, 2, "44% O 2p, 23% C 2s"], [18.2, 65.0, 2, "42% O 2p, 23% C 2s"], [19.1, 44.3, 2, "31% C 2p, 21% N 2p"], [25.5, 45.8, 2, "40% C 2s, 37% N 2p"], [30.4, 59.2, 2, "50% N 2s, 25% C 2s"], [33.1, 77.9, 2, "58% O 2s"], [33.9, 78.6, 2, "58% O 2s"], [50.8, 60.2, 2, "99% Ru 4p", "DFT's"], [52.1, 59.5, 4, "97% Ru 4p", "DFT's"], [75.1, 37.3, 2, "94% Ru 4s", "DFT's"], [282.0, 435.4, 8, "99% C 1s", "DFT's"], [394.0, 601.1, 2, "99% N 1s", "DFT's"], [524.1, 793.7, 4, "100% O 1s", "DFT's"]], "BEB_cross_section_Å²": {"8 eV": 0.551, "10 eV": 1.85, "12 eV": 3.1, "15 eV": 5.01, "20 eV": 9.05, "30 eV": 14.9, "50 eV": 19.8, "70 eV": 21.0, "100 eV": 20.7, "200 eV": 16.9, "500 eV": 10.1, "1000 eV": 6.21}, "its_peak": {"eV": 78, "Å²": 21.1}, "BEB_rate_coefficient_for_Maxwellian_electrons_m³_per_s": {"kT = 2 eV": 2e-15, "kT = 3 eV": 9.3e-15, "kT = 5 eV": 4.1e-14, "kT = 10 eV": 1.7e-13}, "agreement": "Its first level, at 6.34 eV, is 2% below ωB97M-V's vertical ionisation energy without its spin–orbit shift. Its peak is 17% above that on Hartree–Fock's levels, and its rate at kT = 3 eV is 38% above theirs."}, "in_ωB97M-V": {"dipole_moment_D": 7.26, "mean_polarisability_Å³": 17.1}, "atoms_in_ωB97X-D3(BJ)_Å": "Ru 0.000 0.000 0.000; C 0.654 -1.654 -0.183; O 1.092 -2.713 -0.311; C -1.534 -0.793 0.790; O -2.425 -1.315 1.280; C 1.735 0.731 -0.742; N 2.764 1.072 -1.156; C 4.047 1.434 -1.652; H 4.603 1.957 -0.873; H 3.932 2.084 -2.519; H 4.586 0.531 -1.941", "run_times": ["ωB97X-D3(BJ) relaxations of a neutral species, with its vibrations, and its single points in four functionals and with spin–orbit coupling, and its ions at that structure, its Hartree–Fock orbitals and its dipole in small fields, in PySCF (11 atoms): 1,620 s on 8 vCPUs (AMD EPYC).", "ωB97X-D3(BJ) single points of a neutral and its cation, with the neutral's Hartree–Fock orbitals and G0W0 levels, in PySCF (11 atoms): 107 s on 8 vCPUs (Intel Xeon)."]}